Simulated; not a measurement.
{"formula": "GaSe", "space_group": "R3m", "property": "infrared spectrum", "method": {"name": "r²SCAN+rVV10, from the harmonic vibrations at Γ and the Born charges, with the response to a field in r²SCAN", "program": "dft", "known_error": "In our tests of r²SCAN on 200 measured infrared and Raman lines of 41 crystals, half of the frequencies were within 1.6% and nine in ten within 7%, soft ones worst, but no intensity was compared with a measurement."}, "notes": ["By symmetry, the optical modes are 3A1 + 3E, seen in both Raman and infrared spectra.", "The lines are at their harmonic, transverse frequencies. Stability away from Γ wasn't calculated. Intensities are areas, averaged over directions and for a mole of the formula as it's written. A relative one has the largest as 100. Brackets give the direction of the field that is absorbed. Only the main shares of the kinetic energy are given. A line with no motion named may still stretch bonds.", "The remaining notes are on the crystal's structure and ground state.", "The gap in r²SCAN+rVV10 is typically 20 to 30% too narrow, by our tests."], "values": {"infrared_active_lines": 6, "strongest_line_cm-1": 213, "its_intensity_km_per_mol": 258, "total_intensity_km_per_mol": 282, "highest_polar_longitudinal_frequency_cm-1": 309, "lines": [{"frequency_cm-1": 59, "symmetry": "E (⊥ c)", "relative_intensity": 0, "raman_active": true, "kinetic_energy": "Se 52%, Ga 48%"}, {"frequency_cm-1": 135, "symmetry": "A1 (∥ c)", "relative_intensity": 0, "raman_active": true, "kinetic_energy": "Se 85%, Ga 15%"}, {"frequency_cm-1": 209, "symmetry": "E (⊥ c)", "relative_intensity": 1, "raman_active": true, "kinetic_energy": "Ga 52%, Se 48%", "motion": "stretches Ga–Se"}, {"frequency_cm-1": 213, "symmetry": "E (⊥ c)", "relative_intensity": 100, "raman_active": true, "kinetic_energy": "Ga 53%, Se 47%", "motion": "stretches Ga–Se"}, {"frequency_cm-1": 239, "symmetry": "A1 (∥ c)", "relative_intensity": 8, "raman_active": true, "kinetic_energy": "Ga 53%, Se 47%"}, {"frequency_cm-1": 309, "symmetry": "A1 (∥ c)", "relative_intensity": 0, "raman_active": true, "kinetic_energy": "Ga 85%, Se 15%"}]}, "structure": {"cell": {"a": 3.755, "c": 24.095}, "sites": [["Ga", "3a", 0, 0, 0], ["Ga", "3a", 0, 0, 0.1009], ["Se", "3a", 0, 0, 0.2853], ["Se", "3a", 0, 0, 0.4823]], "relaxed_in": "r²SCAN+rVV10", "starting_structure": "a calculated one from the Materials Project"}, "ground_state": {"method": "r²SCAN+rVV10", "program": "dft", "energy_above_hull_meV_per_atom": 0, "magnetic_order": "none"}, "notes_on_the_results": {"notes": ["The Born charges, as means over directions and each element's atoms, are 1.78 for Ga and −1.78 for Se."]}, "run_times": {"this_property": ["r²SCAN+rVV10 finite-difference Γ-point phonons with their ground state (4 atoms, 256 k-points): 54 s on 16 vCPUs (AMD EPYC).", "r²SCAN DFPT permittivity and Born charges with their ground state (4 atoms, 256 k-points, 1,176-point k-mesh for the field's response in a reduced basis): 5.2 min on 4 vCPUs (AMD EPYC).", "Together these used 35 vCPU-minutes."]}}